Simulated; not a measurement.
{"formula": "MgTa2O6", "space_group": "P4_2/mnm", "property": "Seebeck coefficient against doping and temperature", "of": {"carriers": "electrons"}, "method": {"name": "Boltzmann equation at a constant relaxation time, on r²SCAN's bands with spin–orbit coupling", "program": "The DFT code and BoltzTraP2 26.3.1", "known_error": "In our only tests with gaps over 1 eV in r²SCAN, on three oxides and TiCoSb, whose gaps reach 2.2 eV, it fell short of all 14 measured coefficients, typically by a third. Our checks add no k-points between the lines that a note describes, so a value can occasionally be off by several times what they show, above all where many bands cross near an edge, as in a supercell."}, "notes": ["Each mass is that of one parabolic band with as many electrons and the same conductivity or Seebeck coefficient.", "The values without an axis are for grains of all orientations side by side.", "While one sign of carrier conducts, the coefficient depends on how the relaxation time changes with energy, and not on its length. The second set of values has scattering in proportion to the density of states, which in doped crystals missed measurements by more, nearly always falling short, and sometimes had the wrong sign.", "The highest power factor is sought among the dopings of 10¹⁷ to 10²¹ per cm³ that give the coefficient the carriers' own sign, and leave the Fermi level within 0.5 eV of the gap.", "Doping only moves the Fermi level in the static crystal's bands, which is crude at 10²¹ per cm³. Phonon drag and polarons are left out, and whether the crystal can be so doped or so heated isn't calculated.", "The remaining notes are on the crystal's structure and ground state.", "A real form can lie above another if it is made at high pressure or temperature. DFT can also misrank two forms, as r²SCAN puts rutile above anatase, and hcp Co above bcc.", "In a wide-gap oxide of Ti, V, Nb, Ta, Mo or W, the gap in r²SCAN is typically 0 to 15% below the measured edge of absorption, by our tests."], "structure": {"cell": {"a": 4.724, "c": 9.191}, "sites": [["Mg", "2a", 0, 0, 0], ["Ta", "4e", 0, 0, 0.3322], ["O", "4f", 0.3106, 0.3106, 0], ["O", "8j", 0.2977, 0.2977, 0.3244]], "relaxed_in": "r²SCAN", "starting_structure": "a measured one from the Crystallography Open Database"}, "values": {"net_doping_per_cm3": [1e+18, 1e+19, 1e+20, 1e+21], "seebeck_coefficient_microvolt_per_K": {"300 K": [-675, -476, -279, -89], "600 K": [-734, -536, -338, -141], "900 K": [-765, -567, -368, -169]}, "seebeck_coefficient_with_scattering_by_density_of_states_microvolt_per_K": {"300 K": [-667, -469, -274, -86], "600 K": [-726, -528, -329, -129], "900 K": [-751, -552, -353, -151]}, "seebeck_coefficient_by_axis_microvolt_per_K": {"a": {"300 K": [-676, -478, -281, -99], "600 K": [-748, -550, -352, -159], "900 K": [-785, -587, -388, -191]}, "c": {"300 K": [-674, -475, -277, -83], "600 K": [-725, -527, -328, -128], "900 K": [-750, -552, -353, -150]}}, "conductivity_over_relaxation_time_1e18_per_ohm_m_s": {"300 K": [0.015, 0.15, 1.5, 15], "600 K": [0.015, 0.15, 1.5, 14], "900 K": [0.014, 0.14, 1.4, 13]}, "conductivity_over_relaxation_time_by_axis_1e18_per_ohm_m_s": {"a": {"300 K": [0.0086, 0.086, 0.85, 8.6], "600 K": [0.0088, 0.088, 0.88, 9.1], "900 K": [0.0089, 0.089, 0.9, 9.1]}, "c": {"300 K": [0.028, 0.28, 2.8, 27], "600 K": [0.026, 0.26, 2.6, 25], "900 K": [0.023, 0.23, 2.3, 21]}}, "fermi_level_above_the_conduction_band_bottom_eV": {"300 K": [-0.14, -0.08, -0.02, 0.08], "600 K": [-0.33, -0.21, -0.09, 0.06], "900 K": [-0.54, -0.36, -0.17, 0.04]}, "conductivity_mass_in_electron_masses": {"300 K": [1.9, 1.9, 1.9, 1.9], "600 K": [1.9, 1.9, 1.9, 2.0], "900 K": [2.0, 2.0, 2.1, 2.1]}, "seebeck_mass_in_electron_masses": {"300 K": [4.1, 4.1, 4.0, 3.2], "600 K": [3.2, 3.2, 3.2, 2.8], "900 K": [2.7, 2.7, 2.7, 2.4]}, "highest_power_factor_over_relaxation_time_1e10_W_per_m_K2_s": {"300 K": 16, "600 K": 29, "900 K": 38}, "doping_at_that_power_factor_per_cm3": {"300 K": 4e+20, "600 K": 7e+20, "900 K": 9e+20}, "seebeck_coefficient_at_that_power_factor_microvolt_per_K": {"300 K": -168, "600 K": -173, "900 K": -179}, "gap_of_these_bands_eV": 3.39}, "ground_state": {"method": "r²SCAN", "program": "dft", "energy_above_hull_meV_per_atom": 6, "magnetic_order": "none"}, "notes_on_the_results": {"notes": ["The bands have a gap of 3.39 eV, against a gap of 3.40 eV without spin–orbit coupling.", "Within 0.3 eV of their bottom, the conduction bands have minima at a point near k = (0.23, 0, 0) (4 valleys). Here k is in the reciprocal axes of the conventional cell. Valleys with a barrier of under 15 meV between them count as one. Where two bands cross, the interpolation can make the crossing look like a valley.", "The sums count the calculated bands' states within 1.2 eV of the band edges, with BoltzTraP2's limit on the Fermi function's argument (fd._FD_XMAX) set to 60. For the second set, our script finds the mean squared velocity at each energy in bins of 0.005 meV, on up to eight randomly shifted k-meshes.", "BoltzTraP2 interpolated the bands from 277 k-points that symmetry leaves distinct, and misses further points near the edges by about 1 meV. The crystal's lattice planes lie up to 9.2 Å apart, so each k-point near a band edge was put on a line of 12 across the zone, at right angles to those planes. As a check, the sums were repeated with lines of half as many, and with a Fourier series that is smoother from one line to the next, each time with other random shifts. That changes the given tables of Seebeck coefficients and conductivities by 3% or less, with a coefficient's size taken as at least 86 μV/K and at most 500.", "The remaining notes are on the crystal's structure and ground state.", "The crystal lies 6 meV per atom above another structure of this formula, one built by analogy with a form of CdTa₂O₆, in space group Pbcn."]}, "run_times": {"this_property": ["r²SCAN+SOC single point with band energies, 4 runs (18 atoms, 75 k-points): from 16 s (bands at 8 k-points) to 4.0 min (bands at 185 k-points) on 16 vCPUs, summing to 6.5 min.", "BoltzTraP2, band interpolation and Boltzmann transport, 3 runs (18 atoms, 14 bands): from 15 s (277 irreducible k-points) to 19 s (160 irreducible k-points) on 4 vCPUs (AMD EPYC), summing to 50 s.", "BoltzTraP2, band interpolation and search for valleys (18 atoms, 14 bands, 98 irreducible k-points): 2 s on 4 vCPUs (AMD EPYC).", "Together these used 1.8 vCPU-hours."]}}